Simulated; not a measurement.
{"formula": "Sr2Ag4ZnAl3", "space_group": "P-4m2", "property": "optical response and colour of a metal", "method": {"name": "r²SCAN", "program": "dft", "known_error": "In our tests on 21 metals, its reflectance near 633 nm missed the measured one by 4 percentage points in the median, but by 19 to 28 in copper, TiN and AuAl₂, and in an earlier test by 38 in VN."}, "notes": ["The spectrum is that of independent particles, without local fields or spin–orbit coupling. The free electrons' damping isn't calculated, but taken as 0.1 eV. The transitions between bands are smeared by 0.1 eV, and their lifetimes, which would smooth peaks and dips, are left out.", "A reflectance is a flat surface's at normal incidence, and the colour is that of its mirror reflection in daylight. They and ε are means over polarisations. The film is free-standing and has that mean ε, and the sunlight is AM1.5G. The sphere is far smaller than the wavelength, and a value for a range is a mean over photon energy.", "r²SCAN puts the filled d bands of Ag too high, so any transitions from them begin too low, in a true metal by some tenths of an eV.", "The lowest plasmon is taken as the first energy at which ε₁ rises through zero with an ε₂ under 2, or under 5 if that zero is sharp. The strongest peak of energy loss can lie far higher. Over 8 eV ε₁ often grazes zero, so the plasmon can be many eV wide, and another zero could have counted. Its energy hasn't been tested against measurement."], "values": {"unscreened_plasma_energy_of_free_electrons_eV": 5.17, "least_unscreened_plasma_energy_over_polarisations_eV": 4.73, "polarisation_of_plasmon_and_onset": "across c", "lowest_plasmon_eV": 9.51, "interband_onset_eV": null, "reflectance_percent": {"450 nm": 69, "550 nm": 73, "633 nm": 73, "650 nm": 72}, "permittivity_at_633_nm": {"ε1": -14, "ε2": 14}, "interband_ε2": {"0.5 eV": 75, "0.75 eV": 45, "1 eV": 31, "1.25 eV": 27, "1.5 eV": 18, "2 eV": 13, "3 eV": 4.4, "5 eV": 3.9}, "plasmonic_quality_−ε1/ε2_at_633_nm": 1.0, "colour_CIELAB": {"L*": 88, "a*": -1, "b*": 3, "C*": 3}, "sunlight_absorbed_by_an_opaque_piece_percent": 26, "daylight_through_a_10_nm_film_percent": 33, "width_of_hyperbolic_range_eV": 0.0, "absorption_of_a_small_sphere_in_water_um2_per_um3": {"400 to 700 nm": 28, "700 to 1350 nm": 4.0}, "mean_interband_ε2_from_800_to_2500_nm": 36}, "structure": {"cell": {"a": 4.584, "c": 10.473}, "sites": [["Sr", "2g", 0, 0.5, 0.2512], ["Ag", "1a", 0, 0, 0], ["Ag", "1b", 0.5, 0.5, 0], ["Ag", "2g", 0, 0.5, 0.6271], ["Zn", "1c", 0.5, 0.5, 0.5], ["Al", "1d", 0, 0, 0.5], ["Al", "2g", 0, 0.5, 0.8769]], "relaxed_in": "r²SCAN", "starting_structure": "a calculated one from the Alexandria database"}, "ground_state": {"method": "r²SCAN", "program": "dft", "energy_above_hull_meV_per_atom": 69, "magnetic_order": "none"}, "notes_on_the_results": {"notes": ["The free electrons' plasma energy is 5.17 eV (5.4 across c and 4.7 along c). The plasmon is given for light polarised across c, where the crystal conducts best. With the transitions between bands, the lowest plasmon lies at 9.51 eV, where that polarisation's ε₁ rises through zero and ε₂, with the free electrons' part, is 1.2.", "Up to 8 eV, the mean ε₂ of the transitions between bands has a local peak of 4.9 at 4.2 eV. For light polarised across c, the ε₂ of the transitions between bands is already over 1 at 0.3 eV, the lowest energy that is looked at, so no onset is given. A clear window, in which it stays under 1 just above the plasmon, is looked for only where the plasmon lies under 5 eV.", "At 633 nm, depending on the polarisation, it reflects 71% across c and 77% along c, a contrast of 6 points.", "Between 0.5 and 5 eV, a small sphere of it in water absorbs with its most prominent peak at 3.52 eV, where its cross-section for each volume is 96 μm² per μm³ and ε is −3.3 + 3.3i for the polarisation that absorbs most. The sphere's plasmon needs ε₁ near −3.5 and a small ε₂.", "From 3.59 eV to 4.16 eV, ε₁ is negative for one polarisation and positive for another. But to count as hyperbolic it has to be larger in size than ε₂ in both, and no such range is 0.05 eV wide. Within that stretch it comes nearest at 3.68 eV, where ε is −2.0 + 3.3i across c and 0.34 + 3.8i along c."]}, "run_times": {"this_property": ["r²SCAN single point with independent-particle optics (10 atoms, 294 k-points, 147-point k-mesh for the optics, 136 bands, k·p interpolation between the k-points): 97 s on 4 vCPUs (AMD EPYC)."]}}